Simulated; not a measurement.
{"material": "amorphous Ge₃₉Sb₂₈Se₃₃", "family": "infrared chalcogenide glasses", "design": {"base": "Sb", "second": "Ge", "second_percent": 39, "third": "Se", "third_percent": 33, "fourth": null, "fourth_percent": 0}, "nominal_atomic_percent": {"Ge": 39.0, "Sb": 28.0, "Se": 33.0}, "method": "One cell of this glass, which learned potentials quenched from the melt and DFT then relaxed. One cell's values scatter about the glass's. The melts were cooled under a load, which was chosen to bring six trial glasses near their measured densities. So fast a quench leaves more disorder than a real glass has, and the composition may really crystallise or unmix. VASP then calculated the cells in r²SCAN+rVV10 at one k-point, without spin. A cell counts as relaxed if no force is over 0.15 eV/Å. A learned potential proposes how the ions follow a strain or a field, and directions in which it slides are pinned. That can leave one cell's modulus a fifth too high. The moduli are Voigt's averages, an upper bound. Neighbours are counted within 0.4 Å of the sum of their covalent radii but not across four-membered rings, and their means are over the atoms. The mean bond length averages each kind of bond's median. The formation energy is from the elements' crystals and molecules, whose runs had their own cutoff and k-meshes, with no correction. The electrons' responses are plain r²SCAN's. The spectrum is of independent electrons on a finer mesh, with the empty bands raised by HSE06's shift. Tauc's line is fitted where α is 100,000 to 400,000 per cm. The index is at 1550 nm, from that spectrum alone. The index leaves out the defects' absorption, below the Tauc gap or under 0.25 eV in r²SCAN. A nearly gapless cell's index can be a fifth from the others'.", "check_against_measurements": {"summary": "Against measurements on chalcogenide films and glasses, this method's mean error, and its root-mean-square error in a change, were: density 3% low and 4% (32 cases, and 1 with no value); Young's modulus 14% low and 20% (32 cases); index 7% high and 11% (18 cases); dielectric constant κ 4% high and 24% (8 cases, and 2 with no value); Tauc gap 22% low and 29% (27 cases). Over amorphous materials of all sorts, they were 1% high and 2% for 50 bond lengths, and 1% high and 13% for 53 coordination numbers. Between like materials the Tauc gap did no better than predicting no change. There were too few cases to judge dielectric constant κ. No formation energy or thermal conductivity was compared.", "properties": {"density": {"bar": "met", "least_change_taken_as_resolved": "10%"}, "Young's modulus": {"bar": "missed, with an error in a change of 20%, against a bar of 13% and 44% for predicting no change", "least_change_taken_as_resolved": "22%"}, "refractive index": {"bar": "missed, with an error in a change of 11%, against a bar of 3.5% and 22% for predicting no change", "least_change_taken_as_resolved": "13%"}, "mean bond length": {"bar": "missed, with an error in a change of 2.7% among films, against a bar of 2% and 22% for predicting no change", "least_change_taken_as_resolved": "4%"}, "mean coordination number": {"bar": "missed, with an error in a change of 13% (15% among films), against a bar of 10% and 69% for predicting no change", "least_change_taken_as_resolved": "17%"}}, "failed": {"Tauc gap, between like materials": "an error in a change of 29%, against a bar of 9% and 24% for predicting no change"}}, "atoms_in_the_cell": {"Ge": 39, "Sb": 28, "Se": 33}, "density_g_per_cm3": 5.255, "youngs_modulus_gpa": 35.537, "mean_coordination": 3.12, "mean_bond_length_angstrom": 2.577, "formation_energy_ev_per_atom": -0.012, "refractive_index": 4.442, "bulk_modulus_gpa": 26.168, "shear_modulus_gpa": 13.951, "hse06_gap_between_levels_at_gamma_ev": 0.543, "failures": ["It gave no response to a field. Its gap in r²SCAN is under 0.25 eV, which is too narrow for a finite field."], "structure_from_the_learned_potential": {"cubic_cell_side_angstrom": 14.042, "positions_angstrom": {"Ge": [[4.509, 7.709, 13.298], [10.337, 4.701, 7.216], [6.836, 5.485, 5.119], [9.744, 2.801, 3.834], [11.96, 4.787, 10.777], [6.61, 2.06, 12.766], [0.827, 10.072, 8.341], [0.747, 2.86, 0.163], [9.31, 9.546, 3.224], [10.148, 2.355, 6.26], [1.093, 6.453, 12.761], [13.345, 0.494, 7.81], [11.167, 1.502, 2.219], [13.275, 12.161, 10.639], [11.985, 8.871, 5.965], [10.904, 13.064, 2.452], [4.366, 2.334, 5.453], [9.56, 8.522, 5.464], [8.099, 0.632, 9.168], [10.66, 0.003, 12.615], [2.647, 6.743, 9.614], [12.836, 4.83, 7.221], [13.556, 7.209, 7.047], [2.344, 2.471, 6.823], [1.645, 7.815, 5.784], [12.738, 9.75, 3.737], [4.399, 13.94, 5.043], [6.028, 3.707, 8.997], [7.619, 9.663, 14.025], [10.145, 9.685, 11.006], [9.917, 13.39, 10.299], [5.791, 0.095, 9.906], [12.022, 5.609, 0.149], [13.698, 1.719, 2.145], [5.866, 12.722, 6.657], [12.816, 12.311, 3.856], [9.241, 6.081, 5.398], [3.329, 5.952, 5.51], [11.879, 12.805, 8.783]], "Sb": [[8.977, 6.114, 9.269], [1.65, 5.223, 1.034], [3.364, 0.82, 1.458], [10.047, 2.393, 13.961], [6.65, 3.191, 6.449], [8.67, 12.138, 3.587], [7.165, 2.202, 3.23], [3.563, 4.025, 3.562], [12.935, 11.208, 6.868], [12.267, 0.782, 5.466], [0.474, 2.415, 4.688], [13.291, 0.274, 12.198], [8.164, 9.901, 7.276], [2.323, 2.056, 12.129], [2.485, 9.781, 1.612], [1.908, 13.999, 7.832], [13.746, 2.858, 8.946], [6.171, 4.837, 2.587], [5.195, 13.007, 2.681], [10.665, 11.844, 0.087], [8.127, 0.27, 6.545], [4.388, 3.307, 13.778], [0.81, 13.324, 2.318], [9.843, 12.046, 6.233], [5.97, 5.586, 12.608], [9.4, 5.453, 0.659], [5.629, 6.2, 9.884], [3.044, 13.405, 13.076]], "Se": [[1.486, 11.444, 10.188], [13.355, 5.7, 2.053], [8.049, 11.939, 0.331], [7.742, 1.229, 0.828], [2.774, 9.521, 7.037], [6.165, 10.574, 5.696], [12.646, 3.522, 13.051], [5.373, 7.142, 5.983], [0.89, 8.567, 3.488], [11.348, 2.55, 9.833], [2.081, 13.32, 5.333], [2.457, 8.355, 12.139], [10.197, 5.151, 3.307], [5.537, 9.831, 12.866], [11.29, 8.906, 2.005], [4.025, 7.684, 1.603], [10.521, 8.26, 9.116], [4.375, 2.03, 9.535], [1.592, 4.997, 10.96], [3.802, 10.907, 3.454], [7.472, 8.511, 2.077], [9.688, 5.241, 11.658], [8.153, 2.898, 9.846], [12.876, 7.254, 12.688], [4.947, 12.207, 8.842], [2.54, 4.867, 7.557], [13.517, 4.734, 4.935], [12.379, 10.22, 11.692], [0.125, 12.535, 13.946], [0.083, 7.967, 9.255], [9.206, 8.372, 12.781], [8.585, 11.396, 10.496], [5.714, 13.768, 12.285]]}}, "structure_relaxed_by_dft": {"cubic_cell_side_angstrom": 14.088, "positions_angstrom": {"Ge": [[4.491, 7.766, 13.412], [10.506, 4.714, 7.286], [6.946, 5.42, 5.183], [9.825, 2.794, 3.846], [12.06, 4.803, 10.708], [6.673, 2.118, 12.797], [0.814, 10.042, 8.539], [0.664, 2.885, 0.044], [9.33, 9.584, 3.262], [10.064, 2.408, 6.356], [1.171, 6.463, 12.721], [13.391, 0.448, 7.755], [11.148, 1.525, 2.08], [13.285, 12.221, 10.682], [12.003, 8.927, 6.044], [10.966, 13.128, 2.408], [4.163, 2.332, 5.591], [9.579, 8.539, 5.494], [8.141, 0.59, 9.161], [10.661, 14.073, 12.671], [2.85, 6.784, 9.511], [12.956, 4.83, 7.172], [13.655, 7.237, 7.03], [2.045, 2.331, 6.919], [1.723, 7.94, 5.835], [12.76, 9.908, 3.848], [4.323, 13.973, 5.012], [6.074, 3.667, 9.109], [7.638, 9.701, 0.052], [10.072, 9.728, 11.055], [9.937, 13.395, 10.353], [5.833, 0.053, 9.936], [12.1, 5.723, 0.165], [13.698, 1.724, 2.03], [5.792, 12.768, 6.656], [12.927, 12.502, 3.831], [9.347, 6.074, 5.452], [3.476, 6.152, 5.591], [11.91, 12.852, 8.8]], "Sb": [[9.036, 6.165, 9.165], [1.711, 5.188, 0.939], [3.45, 0.847, 1.504], [9.969, 2.423, 13.898], [6.531, 3.16, 6.53], [8.726, 12.195, 3.553], [7.188, 2.167, 3.247], [3.556, 4.153, 3.697], [13.034, 11.197, 7.01], [12.173, 0.714, 5.474], [0.369, 2.272, 4.617], [13.334, 0.219, 12.338], [8.127, 9.932, 7.284], [2.351, 2.113, 12.103], [2.423, 9.764, 1.574], [1.891, 13.806, 7.727], [13.967, 2.857, 8.785], [6.187, 4.822, 2.67], [5.21, 12.951, 2.66], [10.711, 11.846, 0.075], [8.036, 0.23, 6.529], [4.417, 3.378, 13.739], [0.849, 13.408, 2.193], [9.836, 12.087, 6.275], [5.995, 5.655, 12.723], [9.495, 5.639, 0.827], [5.629, 6.172, 9.973], [3.11, 13.545, 13.112]], "Se": [[1.422, 11.351, 10.448], [13.535, 5.82, 2.009], [8.093, 11.984, 0.353], [7.745, 1.189, 0.856], [2.802, 9.562, 7.247], [6.159, 10.636, 5.647], [12.594, 3.638, 13.052], [5.593, 7.197, 6.037], [0.865, 8.743, 3.552], [11.588, 2.466, 9.934], [2.041, 13.148, 5.214], [2.453, 8.465, 12.331], [10.352, 5.165, 3.334], [5.536, 9.888, 13.016], [11.35, 8.883, 2.144], [3.967, 7.663, 1.676], [10.498, 8.371, 9.111], [4.389, 1.951, 9.5], [1.699, 5.043, 10.891], [3.649, 10.996, 3.424], [7.408, 8.624, 2.192], [9.746, 5.336, 11.511], [8.27, 2.876, 9.807], [13.005, 7.299, 12.705], [5.0, 12.187, 8.889], [2.727, 5.085, 7.601], [13.569, 4.659, 4.872], [12.325, 10.262, 11.662], [0.08, 12.403, 13.988], [0.018, 7.903, 9.269], [9.221, 8.395, 12.875], [8.533, 11.433, 10.547], [5.744, 13.855, 12.348]]}}, "run_times": ["melt and quench on a learned NEP in LAMMPS, and an anneal on PET-MAD-S 1.6, 6 runs (100 atoms): 1,299 to 1,383 s each on 4 vCPUs (AMD EPYC).", "r²SCAN+rVV10 relaxation in VASP, 6 runs (100 atoms): 438 to 1,262 s each on 16 vCPUs (AMD EPYC).", "r²SCAN response to a field in VASP, with no result, 2 runs: 84 to 92 s each on 16 vCPUs (AMD EPYC).", "r²SCAN+rVV10 elastic constants in VASP, 6 runs (100 atoms): 588 to 1,357 s each on 16 vCPUs (AMD EPYC).", "HSE06 levels in VASP, 4 runs (100 atoms): 154 to 244 s each on 16 vCPUs (AMD EPYC).", "r²SCAN optical spectrum in VASP, 4 runs (100 atoms): 397 to 564 s each on 16 vCPUs (AMD EPYC).", "r²SCAN response to a field in VASP, 2 runs (100 atoms): 2,522 to 3,357 s each on 16 vCPUs (AMD EPYC).", "r²SCAN+rVV10 force constants in VASP, 2 runs (100 atoms): 683 to 711 s each on 16 vCPUs (AMD EPYC)."]}